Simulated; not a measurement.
{"material": "amorphous SiO₂/largely crystalline HfO₂ with an oxide layer of 75% Nb and 25% Sn", "family": "dipole layers between amorphous silica and largely crystalline hafnia", "design": {"dopant": "Nb", "codopant": "Sn", "share": 25}, "added_cations_1e14_per_cm2": {"Nb": 5.44, "Sn": 1.81}, "method": "Learned potentials made this structure. NEP89 quenched the two films, and PET-MAD relaxed them, and then, with every mass set to 25 u, melted the middle of the stack at 5000 K, held it at 3200 K for 4.5 ps, cooled it to 1400 K in 9 ps and then to 100 K, and relaxed it. r²SCAN at 500 eV (PAW, Γ point, dipole correction) then relaxed it for up to 12 steps, towards 0.12 eV/Å. Atoms tagged 0 stayed where the potentials put them, and those tagged 2 moved as one body. The undoped stacks' and crystalline oxides' values were calculated beforehand in the DFT code, with the same PAW files. A threshold shift is the vacuum step of a blank, which is the same stack with a layer of HfO₂, less this stack's.", "check_against_measurements": "This method missed its check: for six elements, differences between mean shifts were 0.32 V off, where 0.25 was allowed and predicting no change gives 0.44. That supports a large change's direction, and not its size. The other quantities are unchecked. No measured shift was compared for Nb. No measured shift was compared for Sn.", "limits": "There is no silicon channel, gate metal or fixed charge, and the layer was put at the interface by hand. The potentials have no explicit long-range electrostatics. PET-MAD's energies favour large dipoles more than r²SCAN's do, so it probably exaggerates differences between layers. The slab's free faces can set its gap. The melt's height is fixed by an assumed volume for each oxide, which the added thickness mostly repeats.", "note": "This is one small glass. Its step scatters from glass to glass by 0.6 to 1.2 V, depending on the layer, so only the mean of many is a prediction. A state's shares are as the DFT code divides it among the atoms, and another division would give other shares.", "zero_of_the_shifts": "The blank only adds HfO₂ to HfO₂, which should shift nothing, yet its vacuum step lies 0.26 ± 0.05 V from that of the stack with no layer, for an unknown cause. So the zero of these shifts is unsure by about that much, and those from the blank were mostly more negative than the measured ones. This layer's mean shift is negative from the blank and positive from the stack with no layer, so the calculation doesn't show which way it moves a threshold.", "threshold_shift_of_all_cells_V": {"mean": -0.261, "standard_error": 0.077, "cells": 123, "mean_from_the_stack_with_no_layer": 0.012}, "r2SCAN": {"vacuum_step_hafnia_less_silica_eV": -1.272, "slab_gap_eV": 3.033, "highest_filled_state_shares": {"O": 0.95, "Si": 0.0, "Hf": 0.05, "Nb": 0.0, "Sn": 0.0}, "lowest_empty_state_shares": {"O": 0.31, "Si": 0.01, "Hf": 0.02, "Nb": 0.66, "Sn": 0.0}, "threshold_shift_V": -0.19, "largest_force_left_eV_per_angstrom": 0.119, "dopants": {"Nb": {"effective_coordination_number": 4.64, "oxygen_bond_angstrom": 1.921, "share_of_its_oxygens_on_Si": 0.38, "share_of_its_oxygens_on_Hf": 0.42}, "Sn": {"effective_coordination_number": 5.31, "oxygen_bond_angstrom": 2.036, "share_of_its_oxygens_on_Si": 0.36, "share_of_its_oxygens_on_Hf": 0.45}}, "Si_O_Si_bridges": 40, "oxygens_on_one_Si": 16, "O_O_bonds": 0}, "structure_from_the_learned_potentials": {"cell_angstrom": [10.5, 10.5, 30.0], "elements": "O Si O O O O O O O O O O O Si Si Si O O Si Si O O O O Si Si O Si Si O Si O Si O O O O Si O Si Si O O O Si O O O O O Si O O O O O O O Si O Si O Si O O Si Si Si Si O O O Hf O O Hf Hf O O O O O O O O O O O O Hf O O O Hf O Hf O O O O O O Hf O Hf O O Hf Hf Hf O O Hf O O O Hf Hf O O O O Hf O Hf Hf O Hf O Hf O Hf O O Hf Hf O O O Hf O O O Hf O O Nb Nb Nb O Sn O O O O O O O O Sn O O Nb O Nb O O Nb O O O", "tags": "011001110001000011001101111100011001001110000010100101100001111000110011111211222221112122211112112122211122112122221122112121221122211222111212111111111111111111111111111", "positions_angstrom": [[9.02, 7.674, 6.273], [8.217, 7.102, 13.402], [2.888, 6.166, 11.107], [6.569, 7.898, 8.883], [5.704, 0.952, 7.924], [1.804, 8.44, 14.898], [5.717, 5.662, 10.515], [2.618, 1.785, 9.868], [7.184, 9.766, 6.335], [5.627, 4.313, 5.707], [6.888, 3.154, 7.591], [0.55, 2.219, 11.241], [9.786, 10.264, 6.232], [10.114, 6.482, 6.611], [3.222, 9.884, 6.553], [6.782, 3.162, 5.963], [9.747, 2.196, 14.994], [1.229, 5.433, 13.219], [4.653, 4.762, 6.972], [9.652, 3.538, 6.247], [5.709, 2.919, 9.972], [0.634, 7.001, 10.409], [3.261, 10.345, 8.105], [5.994, 10.392, 13.174], [10.221, 1.059, 16.067], [1.844, 6.08, 9.854], [1.459, 9.656, 10.13], [0.356, 8.555, 10.742], [9.175, 4.836, 8.869], [6.327, 1.685, 5.473], [5.993, 0.391, 6.4], [7.015, 9.831, 10.675], [5.356, 10.048, 14.657], [0.166, 2.249, 6.106], [3.303, 5.57, 6.548], [9.656, 3.737, 12.977], [5.41, 5.811, 7.938], [2.508, 6.942, 6.965], [5.22, 5.81, 18.465], [6.036, 4.125, 11.029], [7.855, 8.856, 9.664], [2.224, 7.022, 8.557], [3.272, 8.268, 6.472], [9.987, 6.098, 8.203], [8.67, 9.215, 6.763], [1.891, 0.118, 5.932], [8.823, 6.138, 12.251], [4.352, 3.371, 7.809], [8.564, 0.447, 12.577], [10.084, 5.055, 5.8], [0.534, 0.724, 6.635], [9.713, 4.513, 10.353], [1.067, 7.062, 6.253], [4.645, 8.567, 14.715], [7.552, 3.892, 11.507], [8.748, 9.251, 8.385], [8.274, 3.358, 5.391], [9.363, 3.619, 7.83], [5.638, 2.512, 8.398], [2.685, 3.697, 11.891], [7.305, 9.958, 12.306], [5.267, 4.047, 12.457], [8.977, 4.599, 11.793], [4.597, 10.316, 5.833], [0.81, 0.624, 8.264], [6.348, 6.304, 9.138], [1.828, 3.039, 10.654], [2.618, 5.259, 12.43], [2.168, 0.381, 9.154], [7.698, 5.417, 9.133], [7.532, 8.416, 12.786], [1.674, 4.42, 9.651], [1.856, 5.099, 20.505], [3.771, 3.481, 20.943], [1.959, 5.948, 15.8], [1.991, 0.808, 24.176], [5.647, 9.83, 20.336], [0.305, 3.561, 16.97], [3.74, 7.206, 24.608], [3.74, 10.013, 24.548], [7.239, 10.015, 24.556], [7.242, 1.957, 24.606], [3.74, 4.764, 24.554], [7.24, 3.752, 20.998], [9.709, 1.351, 20.24], [7.328, 5.246, 17.222], [8.98, 4.811, 22.6], [2.016, 8.865, 19.013], [8.989, 7.532, 22.792], [8.99, 0.81, 24.178], [5.489, 10.059, 22.595], [1.758, 1.243, 19.309], [7.316, 8.961, 21.042], [3.519, 2.429, 19.215], [0.247, 9.075, 20.902], [1.991, 6.058, 24.18], [9.416, 1.486, 17.441], [3.742, 6.025, 20.614], [8.979, 10.059, 22.594], [5.562, 3.596, 15.144], [7.238, 4.766, 24.562], [5.489, 4.81, 22.599], [5.492, 0.809, 24.18], [1.982, 3.729, 19.037], [5.502, 4.768, 20.448], [9.046, 3.929, 18.798], [3.74, 1.954, 24.606], [0.241, 3.395, 23.08], [7.889, 10.042, 17.197], [2.177, 10.158, 20.457], [1.988, 4.806, 22.598], [0.149, 6.279, 20.835], [3.742, 8.644, 23.077], [1.991, 2.28, 22.789], [5.49, 7.531, 22.795], [1.988, 10.055, 22.593], [0.733, 4.643, 15.004], [8.906, 10.134, 20.36], [0.238, 10.014, 24.546], [0.241, 7.206, 24.606], [7.12, 2.871, 16.879], [0.191, 3.722, 20.868], [0.241, 8.643, 23.076], [3.754, 2.514, 17.09], [7.24, 3.4, 23.083], [8.867, 5.091, 20.489], [7.242, 7.208, 24.609], [3.741, 3.395, 23.08], [3.747, 8.804, 20.907], [3.607, 7.446, 19.169], [0.242, 1.955, 24.605], [8.989, 6.06, 24.183], [5.493, 2.282, 22.794], [5.343, 3.386, 18.838], [0.18, 2.595, 19.055], [5.491, 6.059, 24.184], [8.99, 2.283, 22.792], [0.239, 4.764, 24.551], [4.805, 5.779, 15.847], [0.211, 7.675, 19.321], [9.289, 4.962, 15.497], [1.99, 7.529, 22.791], [7.031, 6.15, 20.344], [7.24, 8.649, 23.08], [4.1, 0.686, 20.072], [4.066, 0.614, 14.813], [3.383, 7.215, 15.498], [0.271, 9.057, 14.165], [2.863, 1.768, 15.65], [3.568, 7.815, 17.142], [10.014, 1.771, 12.911], [0.695, 0.397, 13.783], [1.79, 6.414, 18.918], [9.027, 6.608, 18.939], [6.441, 10.383, 15.82], [3.727, 5.852, 13.532], [9.406, 7.657, 14.363], [9.459, 9.263, 18.64], [7.43, 8.198, 17.053], [7.021, 6.958, 18.477], [6.984, 6.162, 14.006], [7.142, 0.104, 19.085], [8.861, 3.758, 16.844], [2.14, 3.124, 14.683], [5.452, 5.075, 14.057], [9.211, 8.585, 10.576], [0.514, 8.68, 12.366], [5.742, 4.205, 17.089], [9.606, 10.063, 15.762], [1.342, 0.926, 16.371], [5.494, 8.326, 19.077]]}, "structure_after_r2SCAN": {"cell_angstrom": [10.5, 10.5, 30.0], "elements": "O Si O O O O O O O O O O O Si Si Si O O Si Si O O O O Si Si O Si Si O Si O Si O O O O Si O Si Si O O O Si O O O O O Si O O O O O O O Si O Si O Si O O Si Si Si Si O O O Hf O O Hf Hf O O O O O O O O O O O O Hf O O O Hf O Hf O O O O O O Hf O Hf O O Hf Hf Hf O O Hf O O O Hf Hf O O O O Hf O Hf Hf O Hf O Hf O Hf O O Hf Hf O O O Hf O O O Hf O O Nb Nb Nb O Sn O O O O O O O O Sn O O Nb O Nb O O Nb O O O", "tags": "011001110001000011001101111100011001001110000010100101100001111000110011111211222221112122211112112122211122112122221122112121221122211222111212111111111111111111111111111", "positions_angstrom": [[9.02, 7.674, 6.273], [8.297, 7.103, 13.38], [2.954, 6.173, 11.067], [6.569, 7.898, 8.883], [5.704, 0.952, 7.924], [1.89, 8.444, 14.852], [5.733, 5.653, 10.517], [2.654, 1.782, 9.84], [7.184, 9.766, 6.335], [5.627, 4.313, 5.707], [6.888, 3.154, 7.591], [0.618, 2.226, 11.229], [9.786, 10.264, 6.232], [10.114, 6.482, 6.611], [3.222, 9.884, 6.553], [6.782, 3.162, 5.963], [9.807, 2.193, 14.942], [1.303, 5.414, 13.154], [4.653, 4.762, 6.972], [9.652, 3.538, 6.247], [5.739, 2.91, 9.968], [0.662, 6.973, 10.42], [3.261, 10.345, 8.105], [6.059, 10.405, 13.123], [10.308, 1.06, 16.003], [1.875, 6.075, 9.85], [1.465, 9.643, 10.111], [0.373, 8.53, 10.72], [9.175, 4.836, 8.869], [6.327, 1.685, 5.473], [5.993, 0.391, 6.4], [7.056, 9.829, 10.659], [5.423, 10.044, 14.591], [0.166, 2.249, 6.106], [3.303, 5.57, 6.548], [9.708, 3.733, 12.944], [5.41, 5.811, 7.938], [2.508, 6.942, 6.965], [5.352, 5.827, 18.382], [6.076, 4.116, 11.016], [7.867, 8.837, 9.655], [2.224, 7.022, 8.557], [3.272, 8.268, 6.472], [9.987, 6.098, 8.203], [8.67, 9.215, 6.763], [1.891, 0.118, 5.932], [8.903, 6.152, 12.218], [4.352, 3.371, 7.809], [8.626, 0.462, 12.522], [10.084, 5.055, 5.8], [0.534, 0.724, 6.635], [9.745, 4.504, 10.33], [1.067, 7.062, 6.253], [4.727, 8.555, 14.627], [7.594, 3.913, 11.495], [8.748, 9.251, 8.385], [8.274, 3.358, 5.391], [9.363, 3.619, 7.83], [5.638, 2.512, 8.398], [2.777, 3.696, 11.842], [7.373, 9.962, 12.279], [5.31, 4.005, 12.439], [9.025, 4.607, 11.774], [4.597, 10.316, 5.833], [0.81, 0.624, 8.264], [6.348, 6.304, 9.138], [1.888, 3.043, 10.63], [2.701, 5.254, 12.383], [2.168, 0.381, 9.154], [7.698, 5.417, 9.133], [7.618, 8.431, 12.782], [1.712, 4.418, 9.636], [1.986, 5.125, 20.403], [3.887, 3.515, 20.846], [2.041, 5.953, 15.74], [2.118, 0.856, 24.078], [5.771, 9.858, 20.228], [0.406, 3.55, 16.892], [3.867, 7.255, 24.51], [3.867, 10.062, 24.451], [7.366, 10.064, 24.458], [7.368, 2.005, 24.509], [3.867, 4.812, 24.456], [7.362, 3.786, 20.896], [9.806, 1.38, 20.143], [7.436, 5.246, 17.132], [9.107, 4.859, 22.502], [2.144, 8.898, 18.911], [9.116, 7.58, 22.694], [9.116, 0.858, 24.081], [5.616, 10.107, 22.497], [1.868, 1.276, 19.26], [7.436, 9.003, 20.944], [3.625, 2.445, 19.134], [0.373, 9.106, 20.798], [2.117, 6.107, 24.083], [9.509, 1.494, 17.374], [3.87, 6.057, 20.526], [9.106, 10.108, 22.496], [5.633, 3.576, 15.096], [7.365, 4.815, 24.464], [5.616, 4.859, 22.501], [5.618, 0.857, 24.082], [2.104, 3.758, 18.932], [5.626, 4.797, 20.358], [9.172, 3.954, 18.716], [3.867, 2.003, 24.508], [0.368, 3.443, 22.982], [7.984, 10.045, 17.111], [2.304, 10.174, 20.36], [2.115, 4.854, 22.5], [0.278, 6.312, 20.732], [3.869, 8.693, 22.98], [2.118, 2.328, 22.691], [5.617, 7.58, 22.697], [2.114, 10.103, 22.495], [0.831, 4.648, 14.949], [9.032, 10.158, 20.26], [0.365, 10.062, 24.448], [0.368, 7.255, 24.508], [7.232, 2.867, 16.79], [0.317, 3.753, 20.775], [0.368, 8.692, 22.978], [3.828, 2.469, 17.024], [7.367, 3.448, 22.985], [8.988, 5.124, 20.394], [7.369, 7.256, 24.511], [3.868, 3.444, 22.982], [3.878, 8.834, 20.807], [3.734, 7.477, 19.088], [0.369, 2.003, 24.507], [9.116, 6.109, 24.086], [5.62, 2.33, 22.696], [5.449, 3.4, 18.756], [0.298, 2.62, 18.978], [5.618, 6.108, 24.086], [9.117, 2.332, 22.694], [0.366, 4.813, 24.454], [4.889, 5.77, 15.783], [0.335, 7.696, 19.218], [9.382, 4.959, 15.43], [2.117, 7.577, 22.693], [7.154, 6.18, 20.251], [7.367, 8.697, 22.982], [4.215, 0.701, 19.969], [4.128, 0.592, 14.743], [3.474, 7.22, 15.421], [0.346, 9.048, 14.133], [2.938, 1.75, 15.58], [3.678, 7.828, 17.059], [10.078, 1.773, 12.878], [0.756, 0.398, 13.737], [1.926, 6.44, 18.828], [9.146, 6.626, 18.843], [6.505, 10.372, 15.754], [3.804, 5.84, 13.488], [9.487, 7.64, 14.351], [9.574, 9.279, 18.54], [7.546, 8.199, 16.948], [7.144, 6.969, 18.373], [7.061, 6.155, 13.961], [7.258, 0.12, 18.979], [8.963, 3.758, 16.77], [2.211, 3.111, 14.618], [5.531, 5.054, 14.009], [9.227, 8.539, 10.553], [0.548, 8.671, 12.336], [5.854, 4.202, 17.018], [9.683, 10.07, 15.691], [1.42, 0.912, 16.313], [5.624, 8.347, 18.973]]}, "run_times": ["melt and quench of 2 cells with the learned potential PET-MAD, 64 runs (171 atoms): 3,361 to 6,929 s each on 4 vCPUs (AMD EPYC, Intel Xeon).", "r²SCAN relaxation, 128 runs (171 atoms): 155 to 892 s each on 16 vCPUs (AMD EPYC, Intel Xeon).", "HSE06 single point, 4 runs (171 atoms): 633 to 824 s each on 16 vCPUs (AMD EPYC, Intel Xeon)."]}